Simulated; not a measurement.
{"formula": "SrCa4P8", "space_group": "C2/m", "property": "phonon spectrum", "method": {"name": "harmonic phonons by finite displacements in r²SCAN", "program": "The DFT code for the forces and phonopy 4.13 for the interpolation, with our own scripts for the force constants and sums", "known_error": "In our tests of r²SCAN on insulators without moments, the highest optical frequency at Γ, without any longitudinal shift, was typically 1.3% from the measured one (91 crystals) and the entropy at 298 K 1.2% (62), with nine in ten within about 6 and 4%, but one soft polar mode was 30% too low."}, "notes": ["The force constants are from frozen waves at 6 distinct wavevectors, on a superlattice that is at least 13 Å across.", "The LO–TO splitting is from Born charges and ε∞ found by perturbation theory with r²SCAN.", "The optical frequencies at Γ are without the shift of the longitudinal modes.", "The sums over the modes are given whether or not the crystal survives to each temperature, and leave out anharmonicity and thermal expansion.", "An instability between the calculated wavevectors could be missed, as could a weak one to a uniform strain.", "The Debye temperature is that of a Debye spectrum with the same mean frequency, and can lie far from the usual one, which rests on the sound waves.", "The dispersion's lines are in the reciprocal axes of the conventional cell, and run from Γ up to the wave that doubles the primitive cell. A point with * is interpolated, which is least sure for the lowest branches, and can make a real mode imaginary. At ζ = 0 the longitudinal modes have their shift for that direction.", "Wavevectors q are in the reciprocal axes of the conventional cell. After ≡ comes the shortest equivalent one.", "The remaining notes are on the crystal's structure and ground state.", "The gap in r²SCAN is typically 20 to 30% too narrow, by our tests."], "values": {"has_imaginary_modes": false, "highest_frequency_cm-1": 492, "optical_frequencies_at_gamma_cm-1": [84, 120, 123, 127, 129, 146, 148, 158, 158, 178, 179, 181, 182, 184, 191, 192, 207, 216, 237, 240, 242, 247, 249, 256, 263, 267, 271, 282, 300, 336, 361, 422, 441, 441, 463, 464], "highest_longitudinal_frequency_at_gamma_cm-1": 492, "frequencies_at_zone_boundary_cm-1": {"q = (1, 0, 0) ≡ (0, 1, 0)": [63, 88, 92, 99, 100, 116, 121, 126, 139, 149, 151, 163, 166, 169, 176, 184, 197, 203, 207, 212, 220, 225, 235, 241, 243, 256, 259, 260, 265, 273, 285, 288, 341, 363, 423, 440, 474, 475, 477], "q = (0, 0, 1/2)": [71, 76, 82, 94, 108, 120, 129, 131, 135, 143, 151, 152, 157, 172, 181, 182, 185, 195, 199, 207, 220, 226, 230, 240, 254, 256, 264, 267, 271, 278, 294, 321, 335, 373, 422, 438, 443, 462, 464], "q = (1/2, 1/2, 1/2)": [74, 89, 92, 100, 104, 114, 117, 118, 135, 146, 146, 154, 173, 174, 175, 184, 189, 203, 207, 209, 220, 232, 233, 235, 249, 258, 259, 264, 267, 273, 281, 292, 338, 361, 422, 443, 461, 478, 479], "q = (1/2, 1/2, 0)": [74, 85, 89, 99, 115, 118, 126, 131, 143, 149, 150, 155, 160, 167, 170, 183, 188, 199, 204, 213, 220, 232, 239, 244, 247, 253, 259, 263, 264, 273, 280, 290, 337, 364, 422, 450, 456, 468, 488], "q = (1, 0, 1/2) ≡ (0, 1, 1/2)": [75, 91, 100, 102, 113, 119, 125, 126, 133, 135, 150, 157, 163, 174, 177, 179, 189, 189, 209, 213, 215, 232, 235, 237, 248, 254, 259, 263, 271, 273, 283, 298, 334, 363, 422, 459, 459, 471, 476]}, "dispersion_cm-1": {"(ζ, 0, 0)": {"ζ = 0": [0, 0, 0, 89, 120, 123, 127, 129, 146, 148, 158, 159, 178, 179, 182, 183, 191, 192, 194, 207, 229, 237, 240, 242, 247, 249, 256, 263, 267, 282, 282, 306, 336, 363, 422, 441, 441, 464, 489], "ζ = 1/2*": [78, 85, 95, 96, 110, 115, 128, 133, 142, 146, 148, 152, 163, 170, 171, 179, 197, 197, 205, 212, 219, 235, 241, 243, 246, 249, 259, 261, 265, 268, 283, 294, 337, 365, 422, 446, 461, 466, 488], "ζ = 1": [63, 88, 92, 99, 100, 116, 121, 126, 139, 149, 151, 163, 166, 169, 176, 184, 197, 203, 207, 212, 220, 225, 235, 241, 243, 256, 259, 260, 265, 273, 285, 288, 341, 363, 423, 440, 474, 475, 477]}, "(0, ζ, 0)": {"ζ = 0": [0, 0, 0, 84, 120, 126, 127, 129, 148, 149, 158, 158, 178, 179, 181, 184, 191, 191, 192, 216, 219, 237, 240, 242, 247, 249, 256, 267, 271, 282, 284, 300, 336, 361, 422, 441, 463, 464, 472], "ζ = 1/2*": [39, 51, 81, 87, 109, 114, 121, 132, 147, 155, 156, 160, 161, 168, 179, 184, 188, 200, 209, 215, 215, 232, 237, 241, 244, 256, 257, 265, 269, 272, 288, 292, 338, 362, 423, 440, 469, 470, 474], "ζ = 1": [63, 88, 92, 99, 100, 116, 121, 126, 139, 149, 151, 163, 166, 169, 176, 184, 197, 203, 207, 212, 220, 225, 235, 241, 243, 256, 259, 260, 265, 273, 285, 288, 341, 363, 423, 440, 474, 475, 477]}, "(0, 0, ζ)": {"ζ = 0": [0, 0, 0, 84, 120, 123, 128, 129, 146, 148, 158, 161, 178, 179, 181, 182, 187, 191, 192, 207, 227, 240, 242, 247, 249, 249, 256, 263, 267, 275, 282, 324, 336, 372, 422, 441, 441, 464, 464], "ζ = 1/4*": [41, 46, 70, 88, 108, 121, 128, 137, 138, 140, 149, 159, 173, 182, 183, 186, 186, 192, 199, 208, 213, 229, 233, 241, 253, 255, 264, 266, 269, 279, 284, 323, 335, 372, 422, 439, 442, 462, 464], "ζ = 1/2": [71, 76, 82, 94, 108, 120, 129, 131, 135, 143, 151, 152, 157, 172, 181, 182, 185, 195, 199, 207, 220, 226, 230, 240, 254, 256, 264, 267, 271, 278, 294, 321, 335, 373, 422, 438, 443, 462, 464]}}, "density_of_states": {"bin_width_cm-1": 25, "percent_of_modes": [0, 0, 3, 6, 9, 9, 10, 9, 9, 9, 13, 5, 1, 3, 3, 0, 3, 3, 6, 2]}, "mean_frequency_cm-1": 229, "mean_frequency_by_element_cm-1": {"Sr": 120, "Ca": 172, "P": 272}, "debye_temperature_of_the_mean_frequency_K": 440, "widest_gap_cm-1": 49, "branch_groups": [{"branches": 32, "range_cm-1": [0, 324], "kinetic_energy_percent": {"P": 53, "Ca": 37}}, {"branches": 1, "range_cm-1": [334, 341], "kinetic_energy_percent": {"P": 97}}, {"branches": 1, "range_cm-1": [360, 373], "kinetic_energy_percent": {"P": 99}}, {"branches": 1, "range_cm-1": [422, 423], "kinetic_energy_percent": {"P": 100}}, {"branches": 4, "range_cm-1": [438, 492], "kinetic_energy_percent": {"P": 99}}], "zero_point_energy_meV_per_atom": 42.6, "vibrational_free_energy_meV_per_atom": {"50 K": 42, "100 K": 40, "200 K": 27, "298 K": 3, "600 K": -109, "1000 K": -316}, "vibrational_entropy_J_per_K_mol_atoms": {"50 K": 1.8, "100 K": 7.3, "200 K": 18.5, "298 K": 26.9, "600 K": 43.3, "1000 K": 55.8}, "isochoric_heat_capacity_J_per_K_mol_atoms": {"50 K": 4.4, "100 K": 12.1, "200 K": 19.6, "298 K": 22.2, "600 K": 24.2, "1000 K": 24.7}, "isochoric_specific_heat_at_298_K_J_per_g_K": 0.582, "mean_on_site_force_constant_N_per_m": {"Sr": 91, "Ca": 77, "P": 159}, "rms_displacement_along_one_axis_at_298_K_Å": {"Sr": 0.099, "Ca": 0.097, "P": 0.085}, "rms_displacement_along_one_axis_at_0_K_Å": {"Sr": 0.044, "Ca": 0.053, "P": 0.05}, "rms_displacement_by_axis_at_298_K_Å": {"Sr": {"a": 0.104, "b": 0.09, "c": 0.112}, "Ca": {"a": 0.096, "b": 0.096, "c": 0.097}, "P": {"a": 0.084, "b": 0.085, "c": 0.087}}}, "structure": {"cell": {"a": 6.993, "b": 11.929, "c": 7.545, "beta": 107.18}, "sites": [["Sr", "2a", 0, 0, 0], ["Ca", "4g", 0, 0.3262, 0], ["Ca", "4h", 0, 0.1645, 0.5], ["P", "4i", 0.2805, 0, 0.7425], ["P", "4i", 0.4486, 0, 0.3386], ["P", "8j", 0.2221, 0.3453, 0.7332]], "relaxed_in": "r²SCAN", "starting_structure": "a calculated one, made by putting other elements into a structure from the Materials Project or the Crystallography Open Database and relaxing it with the learned potential PET-OMat"}, "ground_state": {"method": "r²SCAN", "program": "dft", "energy_above_hull_meV_per_atom": 7, "magnetic_order": "none"}, "notes_on_the_results": {"notes": ["The zone's boundary is listed only where a wave doubles the cell. The softest mode there has 65% of its kinetic energy on Sr, 24% on P and 10% on Ca. Sr moves furthest."]}, "run_times": {"this_property": ["r²SCAN single point (13 atoms, 128 k-points): 25 s on 4 vCPUs (AMD EPYC).", "r²SCAN single point, 105 runs: from 8 s (13 atoms, 128 k-points) to 34 s (26 atoms, 64 k-points) on 16 vCPUs (AMD EPYC), summing to 38 min.", "r²SCAN DFPT permittivity and Born charges with their ground state (13 atoms, 84 k-points, further k-points of its own for the field's response): 49 s on 16 vCPUs (AMD EPYC).", "phonopy, phonon spectrum and thermal properties from given force constants (13 atoms): 4 s on 4 vCPUs (AMD EPYC).", "phonopy, phonon density of states from given force constants (13 atoms): 3 s on 4 vCPUs (AMD EPYC).", "phonopy, phonon dispersion from given force constants (13 atoms): 2 s on 4 vCPUs (AMD EPYC).", "Together these used 10 vCPU-hours."]}}